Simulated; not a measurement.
{"formula": "Rb6IBr5", "space_group": "C2/m", "property": "band gap", "method": {"name": "HSE06, without phonons or spin–orbit coupling, but for the values that name the coupling", "program": "dft"}, "notes": ["The change that spin–orbit coupling makes to the gap is from HSE06 made self-consistent with it."], "structure": {"cell": {"a": 8.484, "b": 14.69, "c": 8.481, "beta": 109.51}, "sites": [["Rb", "4i", 0.2596, 0, 0.7449], ["Rb", "8j", 0.2421, 0.3276, 0.7439], ["I", "2a", 0, 0, 0], ["Br", "2d", 0, 0.5, 0.5], ["Br", "4g", 0, 0.3328, 0], ["Br", "4h", 0, 0.1631, 0.5]], "relaxed_in": "r²SCAN+rVV10", "starting_structure": "a calculated one from the Alexandria database"}, "values": {"band_gap_eV": 5.19, "gap_type": "direct", "valence_top_at": "Γ", "conduction_bottom_at": "Γ", "least_direct_gap_eV": 5.19, "band_gap_with_spin_orbit_eV": 4.93, "least_direct_gap_with_spin_orbit_eV": 4.93}, "ground_state": {"method": "r²SCAN+rVV10", "program": "dft", "energy_above_hull_meV_per_atom": 7, "band_gap_eV": 4.6, "band_gap_with_spin_orbit_eV": 4.36, "magnetic_order": "none"}, "notes_on_the_results": {"on_the_method": {"known_error": "In our tests on ten ionic halides to which it gave 4 to 6 eV, HSE06 was 1.1 to 2.6 eV narrower than the measured band gap."}}, "run_times": {"this_property": ["HSE06 single point with band energies (12 atoms, 18 k-points, bands at 4 k-points): 20 s on 16 vCPUs (Intel Xeon).", "HSE06 single point (12 atoms, 8 k-points): 12 s on 16 vCPUs (Intel Xeon).", "HSE06+SOC single point (12 atoms, 8 k-points): 39 s on 16 vCPUs (AMD EPYC).", "Together these used 19 vCPU-minutes."]}}